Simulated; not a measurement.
{"formula": "Ti4VRu5", "space_group": "P4/mmm", "property": "plasma frequency and Fermi velocity", "method": {"name": "r²SCAN", "program": "The DFT code and BoltzTraP2 26.3.1", "known_error": "In our tests on 28 metals, its plasma frequencies missed the measured ones by 13% in the median and were mostly too high, most of all in the magnets Fe and FeSn, at 1.7 and 2.6 times the measured."}, "notes": ["BoltzTraP2 interpolated the bands from 16873 irreducible k-points. The sums over the Fermi surface are at 300 K, without spin–orbit coupling. The plasma frequency is Drude's, unscreened. All electrons are taken to have one mean free path λ, which isn't calculated. Correlations that make electrons heavier are left out.", "These are the figures of the magnetic order that is given, and can change much with that order."], "caution": "Some of these results are doubtful; see the notes after them.", "values": {"plasma_frequency_eV": 3.47, "rms_fermi_velocity_1e5_m_per_s": 4.42, "resistivity_times_mean_free_path_1e-16_ohm_m2": 20.8, "lowest_plasma_frequency_eV": 3.04, "highest_plasma_frequency_eV": 3.67, "resistivity_times_mean_free_path_along_best_axis_1e-16_ohm_m2": 17.9, "resistivity_times_mean_free_path_along_worst_axis_1e-16_ohm_m2": 30.7}, "structure": {"cell": {"a": 3.053, "c": 15.236}, "sites": [["Ti", "2g", 0, 0, 0.1978], ["Ti", "2g", 0, 0, 0.3993], ["V", "1a", 0, 0, 0], ["Ru", "1d", 0.5, 0.5, 0.5], ["Ru", "2h", 0.5, 0.5, 0.0972], ["Ru", "2h", 0.5, 0.5, 0.2981]], "relaxed_in": "r²SCAN", "starting_structure": "a calculated one from the Alexandria database"}, "ground_state": {"method": "r²SCAN", "program": "dft", "energy_above_hull_meV_per_atom": 12, "magnetic_order": "antiferromagnetic"}, "notes_on_the_results": {"notes": ["The plasma frequency is 3.67 eV in the ab plane and 3.04 along c, with a root mean square of 3.47. On their own k-mesh, these sums have 0.34 states per eV and atom at the Fermi level.", "The resistivity times λ is 17.9 × 10⁻¹⁶ Ω m² in the ab plane and 30.7 along c, with a harmonic mean of 20.8.", "These figures aren't quite converged: between the two densest k-meshes that were used, the lowest, the middle and the highest plasma frequency differ by 0.13, 0.08 and 0.11 eV, and their root mean square by 3%.", "The remaining notes are on the crystal's structure and ground state.", "DFT often gives a metal weak moments that the real one lacks, so this one's may not be real."]}, "run_times": {"this_property": ["r²SCAN single point with band energies, 102 runs (20 atoms, 392 k-points, spin-polarised): from 73 s (bands at 60 k-points) to 2.6 min (bands at 306 k-points) on 16 vCPUs (AMD EPYC), summing to 3.4 h.", "BoltzTraP2, band interpolation and Boltzmann transport, 5 runs (20 atoms, 32 bands): from 4 s (60 irreducible k-points) to 37 s (2,289 irreducible k-points) on 4 vCPUs (AMD EPYC), summing to 63 s.", "BoltzTraP2, band interpolation and Boltzmann transport, 2 runs (20 atoms, 32 bands): 2.2 min (5,970 irreducible k-points) and 25 min (16,873 irreducible k-points) on 32 vCPUs.", "Together these used 69 vCPU-hours."]}}